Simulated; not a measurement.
{"material": "amorphous SiO₂/largely crystalline HfO₂ with an oxide layer of 50% Ba and 50% Nb", "family": "dipole layers between amorphous silica and largely crystalline hafnia", "design": {"dopant": "Ba", "codopant": "Nb", "share": 50}, "added_cations_1e14_per_cm2": {"Ba": 3.63, "Nb": 3.63}, "method": "Learned potentials made this structure. NEP89 quenched the two films, and PET-MAD relaxed them, and then, with every mass set to 25 u, melted the middle of the stack at 5000 K, held it at 3200 K for 4.5 ps, cooled it to 1400 K in 9 ps and then to 100 K, and relaxed it. r²SCAN at 500 eV (PAW, Γ point, dipole correction) then relaxed it for up to 12 steps, towards 0.12 eV/Å. Atoms tagged 0 stayed where the potentials put them, and those tagged 2 moved as one body. The undoped stacks' and crystalline oxides' values were calculated beforehand in the DFT code, with the same PAW files. A threshold shift is the vacuum step of a blank, which is the same stack with a layer of HfO₂, less this stack's.", "check_against_measurements": "This method missed its check: for six elements, differences between mean shifts were 0.32 V off, where 0.25 was allowed and predicting no change gives 0.44. That supports a large change's direction, and not its size. The other quantities are unchecked. No measured shift was compared for Ba. No measured shift was compared for Nb.", "limits": "There is no silicon channel, gate metal or fixed charge, and the layer was put at the interface by hand. The potentials have no explicit long-range electrostatics. PET-MAD's energies favour large dipoles more than r²SCAN's do, so it probably exaggerates differences between layers. The slab's free faces can set its gap. The melt's height is fixed by an assumed volume for each oxide, which the added thickness mostly repeats.", "note": "This is one small glass. Its step scatters from glass to glass by 0.6 to 1.2 V, depending on the layer, so only the mean of many is a prediction. A state's shares are as the DFT code divides it among the atoms, and another division would give other shares.", "zero_of_the_shifts": "The blank only adds HfO₂ to HfO₂, which should shift nothing, yet its vacuum step lies 0.26 ± 0.05 V from that of the stack with no layer, for an unknown cause. So the zero of these shifts is unsure by about that much, and those from the blank were mostly more negative than the measured ones.", "threshold_shift_of_all_cells_V": {"mean": -0.804, "standard_error": 0.074, "cells": 128, "mean_from_the_stack_with_no_layer": -0.539}, "r2SCAN": {"vacuum_step_hafnia_less_silica_eV": -1.599, "slab_gap_eV": 3.509, "highest_filled_state_shares": {"Si": 0.04, "O": 0.95, "Hf": 0.01, "Ba": 0.01, "Nb": 0.0}, "lowest_empty_state_shares": {"Si": 0.0, "O": 0.32, "Hf": 0.07, "Ba": 0.0, "Nb": 0.61}, "threshold_shift_V": -0.18, "largest_force_left_eV_per_angstrom": 0.173, "dopants": {"Ba": {"effective_coordination_number": 5.52, "oxygen_bond_angstrom": 2.694, "share_of_its_oxygens_on_Si": 0.39, "share_of_its_oxygens_on_Hf": 0.56}, "Nb": {"effective_coordination_number": 5.0, "oxygen_bond_angstrom": 1.938, "share_of_its_oxygens_on_Si": 0.14, "share_of_its_oxygens_on_Hf": 0.71}}, "Si_O_Si_bridges": 44, "oxygens_on_one_Si": 8, "O_O_bonds": 0}, "structure_from_the_learned_potentials": {"cell_angstrom": [10.5, 10.5, 30.0], "elements": "Si O O Si O O O O O O O O O O Si O O O O Si O Si O Si O O O Si O O Si O Si Si O O O O O Si O O Si Si Si Si Si O O O O O O Si Si O O O Si Si Si Si O O O O O O Si Si O O O O O Hf O O Hf Hf O O O Hf Hf O Hf O Hf O O Hf O O O O O O O O O O Hf Hf O Hf O Hf Hf Hf O O Hf O O O O O O O O Hf O O O O O O Hf O O Hf O Hf Hf O Hf O Hf Hf Hf O O O Ba Ba O Nb O O O O O O O O O Nb Nb Ba O O O O Nb Ba", "tags": "0110000011001011011111110101001001100110111010111110011011000011000001101222211212122212221112222212212111211111211122111211212112221111222121221111111111111111111111", "positions_angstrom": [[5.218, 5.362, 8.091], [1.904, 6.21, 11.235], [8.272, 3.811, 9.537], [4.324, 3.213, 6.202], [1.137, 1.319, 6.018], [6.629, 0.207, 6.22], [0.399, 10.289, 8.172], [4.559, 6.758, 7.532], [1.949, 3.754, 10.252], [3.334, 1.866, 12.129], [2.836, 3.386, 5.56], [2.194, 7.564, 6.748], [4.248, 10.257, 10.796], [7.838, 1.337, 8.338], [1.387, 2.505, 9.384], [10.123, 5.67, 10.19], [4.456, 1.588, 6.331], [0.628, 8.181, 10.179], [7.848, 6.613, 9.621], [2.907, 0.579, 11.207], [5.471, 5.18, 9.657], [4.687, 9.552, 9.422], [6.033, 6.789, 11.561], [6.791, 3.281, 15.694], [0.028, 6.51, 5.6], [1.94, 10.185, 12.096], [10.154, 7.907, 7.753], [0.391, 6.83, 11.104], [5.563, 3.87, 5.326], [4.366, 4.037, 7.625], [6.99, 4.61, 13.698], [4.326, 9.26, 6.379], [7.028, 4.199, 6.028], [8.891, 5.342, 9.19], [10.257, 6.986, 12.546], [3.38, 8.829, 8.744], [7.637, 2.713, 6.236], [5.872, 8.45, 9.545], [7.308, 3.696, 17.134], [1.472, 2.885, 6.297], [4.024, 4.879, 11.712], [8.983, 9.502, 9.56], [6.921, 7.681, 10.515], [0.607, 7.782, 6.43], [2.451, 4.732, 11.417], [0.201, 0.11, 6.551], [8.603, 10.094, 11.018], [7.826, 5.92, 13.893], [2.184, 1.186, 9.883], [7.871, 3.334, 14.411], [1.117, 1.754, 13.704], [1.792, 2.91, 7.888], [9.182, 0.542, 6.239], [5.504, 5.285, 11.265], [8.638, 2.18, 9.52], [9.522, 5.233, 7.649], [5.835, 4.43, 14.917], [6.454, 4.323, 12.194], [10.381, 8.952, 8.985], [7.81, 1.194, 6.736], [5.103, 0.162, 6.772], [3.623, 8.076, 7.319], [10.278, 2.243, 9.474], [8.225, 1.195, 10.799], [5.194, 0.178, 8.38], [0.514, 9.245, 5.716], [6.644, 5.122, 7.323], [0.252, 3.848, 5.824], [9.777, 5.136, 6.062], [2.474, 2.566, 13.299], [1.901, 4.022, 12.799], [8.309, 4.967, 5.34], [7.239, 7.178, 20.765], [5.436, 8.542, 22.849], [5.437, 5.823, 22.665], [1.939, 7.077, 24.247], [1.938, 5.824, 22.665], [5.481, 2.269, 18.995], [5.436, 6.107, 20.576], [5.434, 1.822, 24.238], [0.066, 7.189, 20.875], [3.684, 0.529, 24.603], [3.742, 9.908, 20.968], [7.185, 9.66, 23.135], [0.186, 4.414, 23.152], [1.933, 3.297, 22.856], [1.96, 9.417, 16.637], [7.182, 2.969, 24.672], [8.933, 1.822, 24.241], [8.936, 3.3, 22.86], [8.952, 2.306, 18.965], [4.072, 2.077, 16.209], [7.209, 2.042, 20.78], [7.185, 8.224, 24.669], [1.929, 0.573, 22.652], [8.94, 5.828, 22.671], [8.932, 0.575, 22.652], [1.938, 8.544, 22.848], [0.141, 9.414, 17.311], [0.184, 2.968, 24.674], [5.434, 0.571, 22.651], [1.254, 7.126, 18.655], [3.686, 4.412, 23.145], [0.226, 3.391, 19.289], [0.226, 9.915, 20.95], [3.698, 3.418, 19.348], [3.687, 8.225, 24.667], [1.812, 6.085, 20.552], [5.497, 0.879, 20.559], [7.185, 3.502, 19.259], [7.317, 8.883, 17.119], [3.525, 7.278, 20.455], [5.437, 7.076, 24.248], [5.478, 7.516, 19.008], [1.953, 2.219, 19.03], [5.458, 4.824, 19.07], [7.182, 0.527, 24.608], [3.689, 5.78, 24.62], [2.09, 9.749, 19.059], [7.122, 9.967, 20.96], [3.685, 4.753, 21.002], [3.687, 9.66, 23.131], [6.044, 1.849, 15.795], [8.869, 10.077, 19.107], [7.187, 5.78, 24.625], [1.498, 9.248, 14.696], [8.937, 8.546, 22.857], [5.36, 10.028, 18.982], [8.913, 0.911, 20.595], [5.436, 3.296, 22.853], [0.194, 5.781, 24.628], [1.932, 1.822, 24.239], [7.167, 4.718, 21.006], [1.96, 0.797, 20.523], [7.227, 8.714, 19.043], [8.922, 7.493, 19.035], [0.188, 9.662, 23.133], [0.181, 0.527, 24.608], [8.939, 7.079, 24.253], [0.043, 8.743, 19.251], [7.186, 4.414, 23.15], [3.705, 1.931, 20.804], [3.684, 2.97, 24.669], [0.191, 8.225, 24.667], [4.844, 6.08, 16.765], [8.553, 0.737, 16.809], [1.981, 4.766, 19.052], [0.974, 5.745, 17.223], [8.934, 4.875, 19.211], [2.371, 5.823, 16.113], [0.205, 1.913, 20.778], [3.387, 2.799, 14.568], [2.869, 0.614, 16.57], [9.771, 10.045, 12.113], [3.499, 8.345, 17.418], [9.62, 0.054, 14.657], [3.837, 3.605, 17.314], [0.558, 10.409, 13.518], [8.886, 6.173, 20.561], [8.639, 8.086, 14.854], [7.538, 8.9, 11.458], [10.202, 6.5, 16.14], [0.273, 3.975, 17.28], [0.229, 4.653, 20.989], [3.908, 8.795, 19.249], [10.271, 4.848, 14.121]]}, "structure_after_r2SCAN": {"cell_angstrom": [10.5, 10.5, 30.0], "elements": "Si O O Si O O O O O O O O O O Si O O O O Si O Si O Si O O O Si O O Si O Si Si O O O O O Si O O Si Si Si Si Si O O O O O O Si Si O O O Si Si Si Si O O O O O O Si Si O O O O O Hf O O Hf Hf O O O Hf Hf O Hf O Hf O O Hf O O O O O O O O O O Hf Hf O Hf O Hf Hf Hf O O Hf O O O O O O O O Hf O O O O O O Hf O O Hf O Hf Hf O Hf O Hf Hf Hf O O O Ba Ba O Nb O O O O O O O O O Nb Nb Ba O O O O Nb Ba", "tags": "0110000011001011011111110101001001100110111010111110011011000011000001101222211212122212221112222212212111211111211122111211212112221111222121221111111111111111111111", "positions_angstrom": [[5.218, 5.362, 8.091], [1.626, 6.124, 11.576], [8.244, 3.833, 9.526], [4.324, 3.213, 6.202], [1.137, 1.319, 6.018], [6.629, 0.207, 6.22], [0.399, 10.289, 8.172], [4.559, 6.758, 7.532], [1.88, 3.795, 10.302], [3.306, 1.796, 12.241], [2.836, 3.386, 5.56], [2.194, 7.564, 6.748], [4.219, 10.27, 10.799], [7.838, 1.337, 8.338], [1.368, 2.533, 9.402], [10.058, 5.714, 10.196], [4.456, 1.588, 6.331], [0.675, 8.167, 10.14], [7.8, 6.628, 9.594], [2.871, 0.563, 11.257], [5.435, 5.177, 9.653], [4.668, 9.57, 9.428], [6.003, 6.798, 11.552], [6.362, 3.457, 15.684], [0.028, 6.51, 5.6], [1.912, 10.114, 12.103], [10.154, 7.907, 7.753], [0.258, 6.904, 11.111], [5.563, 3.87, 5.326], [4.366, 4.037, 7.625], [6.838, 4.623, 13.65], [4.326, 9.26, 6.379], [7.028, 4.199, 6.028], [8.851, 5.36, 9.172], [9.987, 7.277, 12.441], [3.38, 8.829, 8.744], [7.637, 2.713, 6.236], [5.842, 8.457, 9.542], [6.576, 4.084, 17.129], [1.472, 2.885, 6.297], [3.917, 5.037, 11.697], [8.95, 9.463, 9.522], [6.893, 7.691, 10.503], [0.607, 7.782, 6.43], [2.356, 4.698, 11.543], [0.201, 0.11, 6.551], [8.547, 10.124, 10.946], [7.745, 5.893, 13.722], [2.156, 1.227, 9.948], [7.578, 3.38, 14.536], [1.057, 1.626, 13.745], [1.792, 2.91, 7.888], [9.182, 0.542, 6.239], [5.43, 5.305, 11.25], [8.614, 2.207, 9.505], [9.522, 5.233, 7.649], [5.553, 4.598, 14.746], [6.332, 4.273, 12.142], [10.381, 8.952, 8.985], [7.81, 1.194, 6.736], [5.103, 0.162, 6.772], [3.623, 8.076, 7.319], [10.256, 2.269, 9.47], [8.152, 1.222, 10.76], [5.194, 0.178, 8.38], [0.514, 9.245, 5.716], [6.644, 5.122, 7.323], [0.252, 3.848, 5.824], [9.777, 5.136, 6.062], [2.449, 2.44, 13.456], [1.934, 3.915, 12.924], [8.309, 4.967, 5.34], [6.556, 7.317, 20.735], [4.729, 8.7, 22.778], [4.73, 5.981, 22.594], [1.233, 7.236, 24.175], [1.232, 5.982, 22.594], [4.722, 2.267, 18.727], [4.754, 6.212, 20.512], [4.727, 1.98, 24.167], [-0.643, 7.336, 20.819], [2.978, 0.687, 24.532], [3.072, 10.037, 20.903], [6.478, 9.818, 23.064], [-0.52, 4.573, 23.081], [1.227, 3.455, 22.785], [1.436, 9.515, 16.64], [6.476, 3.128, 24.601], [8.226, 1.98, 24.17], [8.229, 3.459, 22.788], [8.229, 2.419, 18.872], [3.808, 2.035, 16.603], [6.44, 2.183, 20.644], [6.478, 8.382, 24.597], [1.223, 0.732, 22.58], [8.233, 5.987, 22.6], [8.226, 0.733, 22.581], [1.231, 8.702, 22.777], [-0.436, 9.524, 17.24], [-0.523, 3.127, 24.603], [4.728, 0.73, 22.58], [0.55, 7.205, 18.612], [2.979, 4.57, 23.074], [-0.509, 3.509, 19.256], [-0.481, 10.049, 20.865], [2.942, 3.558, 19.289], [2.981, 8.384, 24.596], [1.101, 6.209, 20.489], [4.778, 0.977, 20.45], [6.489, 3.651, 19.166], [6.697, 9.051, 16.982], [2.853, 7.389, 20.43], [4.73, 7.234, 24.176], [4.833, 7.584, 18.94], [1.207, 2.314, 18.982], [4.714, 4.866, 19.054], [6.476, 0.686, 24.536], [2.982, 5.939, 24.548], [1.428, 9.812, 19.043], [6.437, 10.121, 20.872], [2.959, 4.893, 20.946], [2.98, 9.819, 23.06], [5.753, 1.981, 15.899], [8.198, 10.207, 18.992], [6.48, 5.939, 24.554], [1.321, 9.168, 14.704], [8.23, 8.705, 22.786], [4.677, 10.093, 18.896], [8.173, 1.029, 20.499], [4.73, 3.454, 22.782], [-0.513, 5.94, 24.557], [1.226, 1.98, 24.168], [6.457, 4.857, 20.933], [1.241, 0.91, 20.455], [6.554, 8.855, 18.871], [8.224, 7.609, 18.947], [-0.519, 9.821, 23.062], [-0.526, 0.686, 24.537], [8.232, 7.237, 24.182], [-0.65, 8.858, 19.162], [6.479, 4.573, 23.079], [3.02, 2.061, 20.707], [2.977, 3.128, 24.597], [-0.516, 8.383, 24.596], [4.118, 6.036, 16.623], [8.243, 0.859, 16.607], [1.271, 4.867, 19.0], [0.243, 5.83, 17.169], [8.224, 4.983, 19.19], [1.606, 5.82, 15.99], [-0.536, 2.036, 20.728], [3.312, 2.568, 14.772], [2.483, 0.63, 16.741], [9.778, 10.148, 11.946], [2.824, 8.308, 17.424], [9.435, -0.047, 14.522], [3.108, 3.7, 17.268], [0.446, 10.324, 13.46], [8.175, 6.326, 20.511], [8.025, 8.196, 14.658], [7.486, 8.94, 11.436], [9.522, 6.627, 16.087], [-0.466, 4.07, 17.265], [-0.462, 4.8, 20.933], [3.236, 8.856, 19.22], [10.261, 5.204, 13.923]]}, "run_times": ["melt and quench of 2 cells with the learned potential PET-MAD, 64 runs (166 atoms): 2,887 to 5,037 s each on 4 vCPUs (AMD EPYC, Intel Xeon).", "r²SCAN relaxation, 128 runs (166 atoms): 111 to 1,310 s each on 16 vCPUs (AMD EPYC, Intel Xeon).", "HSE06 single point, 4 runs (166 atoms): 377 to 458 s each on 16 vCPUs (AMD EPYC)."]}